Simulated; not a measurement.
{"formula": "BeSiN2", "space_group": "Pna2_1", "property": "effective masses", "method": {"name": "r²SCAN without spin–orbit coupling or phonons, as the bare bands' conductivity masses, averaged over each edge's carriers at 300 K", "program": "The DFT code and BoltzTraP2 26.3.1", "known_error": "In our tests against HSE06 with spin–orbit coupling, r²SCAN's mean masses were 8% off for the electrons of 12 semiconductors and 13% off for the holes of nine, which were mostly too light."}, "notes": ["A carrier's mass is the harmonic mean over directions.", "The distance to the next band is the least at one k-point, among the states within 0.1 eV of the edge.", "Coordinates of k are in the reciprocal axes of the conventional cell.", "The remaining notes are on the crystal's structure and ground state.", "The gap in r²SCAN is typically 20 to 30% too narrow, by our tests."], "structure": {"cell": {"a": 4.971, "b": 5.741, "c": 4.673}, "sites": [["Be", "4a", 0.083, 0.1252, 0], ["Si", "4a", 0.0851, 0.625, -0.0003], ["N", "4a", 0.0847, 0.1281, 0.3795], ["N", "4a", 0.079, 0.6221, 0.374]], "relaxed_in": "r²SCAN", "starting_structure": "a measured one from the Crystallography Open Database"}, "values": {"electron_mass_mₑ": 0.49, "electron_masses_by_direction_mₑ": {"along c": 0.36, "along a": 0.58, "along b": 0.6}, "electron_density_of_states_mass_mₑ": 0.78, "effective_density_of_conduction_states_at_300_K_per_cm3": 1.7e+19, "conduction_bottom_at": "near k = (0, 0.35, 0)", "distance_to_the_next_conduction_band_eV": 0.22, "hole_mass_mₑ": 1.6, "hole_masses_by_direction_mₑ": {"along c": 1.0, "along b": 2.2, "along a": 2.6}, "hole_density_of_states_mass_mₑ": 2.5, "effective_density_of_valence_states_at_300_K_per_cm3": 9.7e+19, "valence_top_at": "Γ", "distance_to_the_next_valence_band_eV": 0.0}, "ground_state": {"method": "r²SCAN", "program": "dft", "energy_above_hull_meV_per_atom": 0, "magnetic_order": "none"}, "run_times": {"this_property": ["r²SCAN single point with band energies, 2 runs (16 atoms, 72 k-points): 4 s (bands at 1 k-point) and 10 s (bands at 75 k-points) on 4 vCPUs (AMD EPYC).", "r²SCAN single point with band energies, 5 runs (16 atoms, 72 k-points): from 10 s (bands at 253 k-points) to 24 s (bands at 320 k-points) on 16 vCPUs (AMD EPYC), summing to 76 s.", "BoltzTraP2, band interpolation and Boltzmann transport (16 atoms, 5 bands, 805 irreducible k-points): 45 s on 4 vCPUs (AMD EPYC).", "Together these used 24 vCPU-minutes."]}}